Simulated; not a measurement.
{"formula": "BaAuSn2", "space_group": "Cmcm", "property": "plasma frequency and Fermi velocity", "method": {"name": "r²SCAN", "program": "The DFT code and BoltzTraP2 26.3.1", "known_error": "In our tests on 28 metals, its plasma frequencies missed the measured ones by 13% in the median and were mostly too high, most of all in the magnets Fe and FeSn, at 1.7 and 2.6 times the measured."}, "notes": ["BoltzTraP2 interpolated the bands from 168 irreducible k-points. The sums over the Fermi surface are at 300 K, without spin–orbit coupling. The plasma frequency is Drude's, unscreened. All electrons are taken to have one mean free path λ, which isn't calculated. Correlations that make electrons heavier are left out."], "values": {"plasma_frequency_eV": 3.95, "rms_fermi_velocity_1e5_m_per_s": 7.55, "resistivity_times_mean_free_path_1e-16_ohm_m2": 25.3, "lowest_plasma_frequency_eV": 2.32, "highest_plasma_frequency_eV": 5.06, "resistivity_times_mean_free_path_along_best_axis_1e-16_ohm_m2": 16.1, "resistivity_times_mean_free_path_along_worst_axis_1e-16_ohm_m2": 62.3}, "structure": {"cell": {"a": 4.514, "b": 13.249, "c": 7.777}, "sites": [["Ba", "4c", 0, 0.0621, 0.25], ["Au", "4c", 0, 0.7881, 0.25], ["Sn", "8f", 0, 0.3427, 0.0511]], "relaxed_in": "r²SCAN", "starting_structure": "a calculated one from the Alexandria database"}, "ground_state": {"method": "r²SCAN", "program": "dft", "energy_above_hull_meV_per_atom": 85, "magnetic_order": "none"}, "notes_on_the_results": {"notes": ["The plasma frequency is 5.06 eV along c, 3.97 along a and 2.32 along b, with a root mean square of 3.95. On their own k-mesh, these sums have 0.30 states per eV and atom at the Fermi level.", "The resistivity times λ is 16.1 × 10⁻¹⁶ Ω m² along c, 24.7 along a and 62.3 along b, with a harmonic mean of 25.3.", "The remaining notes are on the crystal's structure and ground state.", "The crystal lies 85 meV per atom above another structure of this formula, one built by analogy with a form of BaCuSn₂, in space group Cmcm too but with its atoms arranged differently."]}, "run_times": {"this_property": ["r²SCAN single point with band energies (8 atoms, 225 k-points, bands at 68 k-points): 39 s on 4 vCPUs (Intel Xeon).", "r²SCAN single point with band energies, 2 runs (8 atoms, 225 k-points): 15 s (bands at 168 k-points) and 22 s (bands at 320 k-points) on 16 vCPUs (Intel Xeon).", "BoltzTraP2, band interpolation and Boltzmann transport, 2 runs (8 atoms): 4 s (4 bands, 68 irreducible k-points) and 5 s (5 bands, 168 irreducible k-points) on 4 vCPUs (AMD EPYC).", "Together these used 13 vCPU-minutes."]}}